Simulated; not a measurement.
{"formula": "Sr5Ti2N6", "space_group": "C2/c", "property": "point defect", "of": {"defect": "C on N's site", "site": ["N", "8f", 0.2121, 0.1044, 0.4266]}, "method": {"name": "HSE06 supercell at one k-point, with the atoms held where r²SCAN left them after a search in PBEsol, and corrected for its size, with a higher spin's energy counted from its closed shell's by a second code", "program": "VASP 6.6.1, with our DFT code for the band gap and the permittivities, our DFT code for the energy of a higher spin against its closed shell, and pydefect 0.10.1 for the correction", "known_error": "Only two deep acceptors' levels were checked, which were 0.06 and 0.13 eV deeper than measured. None of those checks against measurement had a state whose energy was counted from its closed shell's by a second code, as one is here."}, "notes": ["The remaining notes are on the crystal's structure and ground state.", "The gap in r²SCAN is typically 20 to 30% too narrow, by our tests."], "caution": "Some of these results are doubtful; see the notes after them.", "structure": {"cell": {"a": 10.581, "b": 6.826, "c": 13.593, "beta": 101.83}, "sites": [["Sr", "4e", 0, 0.1426, 0.25], ["Sr", "8f", 0.0402, 0.2371, 0.0012], ["Sr", "8f", 0.1559, 0.3812, 0.7213], ["Ti", "8f", 0.224, 0.3905, 0.4285], ["N", "8f", 0.0555, 0.4847, 0.3761], ["N", "8f", 0.1479, 0.0261, 0.6444], ["N", "8f", 0.2121, 0.1044, 0.4266]], "relaxed_in": "r²SCAN", "starting_structure": "a calculated one from the Materials Project"}, "values": {"host_band_gap_eV": 2.59, "stable_charges": [1, 0, -1], "transition_levels": [{"charges": "+1/0", "above_valence_band_eV": null, "below_conduction_band_eV": null}, {"charges": "0/-1", "above_valence_band_eV": 1.21, "below_conduction_band_eV": 1.38}]}, "ground_state": {"method": "r²SCAN", "program": "our DFT code", "energy_above_hull_meV_per_atom": 35, "magnetic_order": "none"}, "notes_on_the_results": {"notes": ["Charges from +1 to −1 were calculated, in a supercell of 78 atoms whose images lie 10.6 Å apart. There, at one mean-value k-point, away from Γ, VASP relaxed ten defect structures with PBEsol, and then, with r²SCAN, the best at each charge that the defect held. A relaxation stops, often at its first step in the second functional, once it is predicted to gain under 4 meV more in the first or 8 meV in the second, and that gain is counted. One that runs out of steps may have up to 50 meV left. The size correction (after Kumagai and Oba) uses a static permittivity of 15.0 to 19.2 by axis. Of three sites it is on the one that is lowest at a charge of −1, by 0.40 and 0.62 eV in PBEsol. Its other charges were started only there, and on another site its levels may differ.", "VASP then ran HSE06 on four of the defect's structures and on the perfect cell, with the atoms held. Those are the states that were stable in r²SCAN or might become so, and the hybrid hasn't tested any other charge. The valence-band top is the perfect cell's highest level, moved by r²SCAN's step from its k-point to the true top, and the gap of 2.6 eV is HSE06's by our DFT code.", "As the Fermi level rises through the gap, the defect's charge goes from +1 to 0, then −1. (0/−1) lies 1.21 eV above the valence-band top and 1.38 eV below the conduction-band bottom.", "At a charge of −1, it has 2 Ti at 2.01 to 2.05 Å and 1 Sr at 2.74 Å, where N had 2 Ti at 1.95 Å and 1 Sr at 2.67 Å. At a charge of 0, with one unpaired electron and 46% of the atoms' spin on one C, it has 2 Ti at 2.06 to 2.10 Å and 1 Sr at 2.74 Å, where N had 2 Ti at 1.95 Å and 1 Sr at 2.67 Å. At a charge of +1, with two unpaired electrons and 55% of the atoms' spin on one C, it has 2 Ti at 2.07 to 2.15 Å and 1 Sr at 2.81 Å, where N had 2 Ti at 1.95 Å and 1 Sr at 2.67 Å.", "Where a closed shell's last filled and first empty orbitals lay close in energy and were at least partly localised, our DFT code relaxed it in r²SCAN both without spin and as a triplet. For the charge of +1, where they lay 0.27 eV apart, the triplet was then relaxed in VASP too, and there it lies 0.12 eV lower than the closed shell, and so takes its place. So the spin at +1 is unsure in r²SCAN. Our DFT code then ran HSE06 on both spins, each held at its own structure in r²SCAN. The higher spin's energy is VASP's for the closed shell plus our DFT code's difference, and its atoms' spins are our DFT code's, by Hirshfeld's partition. In HSE06 the triplet at +1 is 0.27 eV lower than the closed shell, and takes its place. No state with opposed spins and no net moment was sought.", "Each charge's spin was chosen at a k-point that splits degenerate levels, and in PBEsol unless another came close there or a triplet was run as above, so a higher one may be the true one. Only the nearest neighbours are listed, so longer bonds may be left out.", "HSE06 often makes so wide a gap too narrow, by a few tenths of an eV or, in the widest, by over 2 eV, so levels may lie further from one edge or both than is given, and one just inside the true gap may be missed.", "With two or more holes, this defect may have a lower structure than the search found, since the atoms around it can then bond or move in more ways than were tried. So the values that this is likeliest to change aren't given, and the others are for the structures that were found.", "The remaining notes are on the crystal's structure and ground state.", "The crystal lies 35 meV per atom above another structure of this formula, one built by analogy with a form of Ba₅Ti₂N₆, in space group P-1."]}, "run_times": {"this_property": ["Our DFT code, r²SCAN single point (26 atoms, 24 k-points): 22 s on 4 vCPUs (Intel Xeon).", "Our DFT code, HSE06 single point with band energies (26 atoms, 30 k-points, bands at 1 k-point): 3.3 min on 32 vCPUs (Intel Xeon).", "Our DFT code, r²SCAN single point with band energies (26 atoms, 42 k-points, bands at 4 k-points): 16 s on 16 vCPUs (Intel Xeon).", "Our DFT code, r²SCAN DFPT Γ-point phonons, permittivity and Born charges with their ground state (26 atoms, 32 k-points, further k-points of its own for the field's response): 3.8 min on 16 vCPUs (Intel Xeon).", "pydefect, finite-size charge corrections, 21 runs: 2 to 4 s each on 4 vCPUs, summing to 49 s.", "Our DFT code, r²SCAN relaxation of a supercell's atoms, to compare its spins, 2 runs (78 atoms, 1 k-point): 4.6 min (2 steps) and 14 min (spin-polarised, 4 steps) on 4 vCPUs (Intel Xeon).", "Our DFT code, HSE06 single point of a supercell, to compare its spins, 2 runs (78 atoms, 1 k-point): 3.7 min and 12 min (spin-polarised) on 4 vCPUs (Intel Xeon).", "Its runs, timed or not, include those on the perfect crystal, and the semilocal search for the defect's structures."]}}